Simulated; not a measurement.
{"formula": "Li2(OH)I", "space_group": "Pnma", "property": "point defect", "of": {"defect": "O vacancy"}, "method": {"name": "r²SCAN supercell at one k-point, searched from several starting structures in PBEsol, corrected for its size, and set against HSE06's band edges", "program": "VASP 6.6.1, with our DFT code for the band edges and the permittivity, and pydefect 0.10.1 for the correction", "known_error": "Seven anion vacancies' levels were 0.6 eV from measured ones on average; formation energies were 0.5 eV off for Schottky and Frenkel pairs, nearly all in halides, and a like calculation of neutral oxygen vacancies was 0.8 eV off."}, "notes": ["Charges from +2 to 0 were calculated, in a supercell of 80 atoms whose images lie 12.3 Å apart. There, at one mean-value k-point, away from Γ, VASP relaxed seven defect structures with PBEsol, and then, with r²SCAN, the best at each charge that the defect held. A relaxation stops, often at its first step in the second functional, once it is predicted to gain under 4 meV more in the first or 8 meV in the second, and that gain is counted. One that runs out of steps may have up to 50 meV left. The size correction (after Kumagai and Oba) uses a static permittivity of 4.3 to 5.0 by axis.", "The remaining notes are on the crystal's structure and ground state.", "The gap in r²SCAN is typically 20 to 30% too narrow, by our tests.", "With spin–orbit coupling a gap in r²SCAN is usually too narrow, so it needn't be nearer the real one than the gap without."], "caution": "Some of these results are doubtful; see the notes after them.", "structure": {"cell": {"a": 10.335, "b": 5.556, "c": 6.664}, "sites": [["Li", "8d", 0.1095, 0.0004, 0.061], ["O", "4c", 0.4804, 0.25, 0.4177], ["H", "4c", 0.4499, 0.25, 0.2804], ["I", "4c", 0.3258, 0.25, 0.9154]], "relaxed_in": "r²SCAN", "starting_structure": "a calculated one from the Materials Project"}, "values": {"host_band_gap_eV": 5.45, "stable_charges": [2, 0], "further_charges_may_be_stable": true, "transition_levels": [{"charges": "+2/0", "above_valence_band_eV": 1.25, "below_conduction_band_eV": 4.2}], "formation_energy_with_fermi_level_at_valence_band_top_eV": {"+2": -0.69, "0": 1.82}, "formation_energy_with_fermi_level_in_mid_gap_eV": 1.82, "growth_for_these_energies": {"favours_the_defect": "most", "chemical_potentials_from_elements_at_0_K_eV": {"O": -2.73}, "in_equilibrium_with": ["H₂ gas at 1000 K and 1 bar", "solid LiI from the Materials Project", "solid Li₂O from the Materials Project"]}, "opposite_growth": {"chemical_potentials_from_elements_at_0_K_eV": {"O": -2.42}, "in_equilibrium_with": ["I₂ gas at 1000 K and 1 bar", "solid Li₄(OH)₃I (structure by analogy)", "solid Li₂O from the Materials Project"], "adds_to_formation_energy_eV": 0.3}}, "ground_state": {"method": "r²SCAN", "program": "our DFT code", "energy_above_hull_meV_per_atom": 0, "magnetic_order": "none"}, "notes_on_the_results": {"notes": ["Aligned by the mean electrostatic potential, HSE06's valence-band top lies 0.39 eV below r²SCAN's, and its conduction-band bottom 0.08 eV above r²SCAN's, whose gap is 4.97 eV with the supercell's settings. These values leave out spin–orbit coupling, which narrows the ground state's gap by 0.24 eV. Unless it is said below, a deep level stays put while those edges move, so its depth changes by that edge's shift.", "The level (+2/0) takes more than one electron at once (negative U), and there the charge +1 lies 1.19 eV higher.", "At a charge of +2, one H atom nearby moves 2.2 Å away from the site, and then has 2 I at 1.86 to 2.04 Å. At a charge of 0, one H atom nearby moves 1.2 Å, into the empty site, and then has 4 Li at 1.89 to 1.92 Å.", "No run was made at a negative charge, since the search stops where PBEsol shows no level of the defect's own for more electrons, so such a state isn't ruled out.", "With the Fermi level at the valence-band top, the formation energy is 1.76 eV at a charge of +1. By these runs that charge is never stable.", "H₂, I₂ and O₂ are taken as no richer than at 1000 K and 1 bar, and all else is at 0 K. With the Fermi level less than 0.34 eV above the valence-band top its energy is below zero, so it would form until it had pushed the Fermi level back.", "At a charge of 0 it has in effect become H on O's site beside a vacancy of H. No barrier to that change was calculated, so a plain vacancy may persist, with other levels. Only the nearest neighbours are listed, so longer bonds may be left out. HSE06 often makes so wide a gap too narrow, by a few tenths of an eV or, in the widest, by over 2 eV, so levels may lie further from one edge or both than is given, and one just inside the true gap may be missed. The edges' error also passes into the formation energies of charged states, and of those with a shallow or localised carrier.", "The remaining notes are on the crystal's structure and ground state.", "The competing phase LiI in space group P6_3mc has its ions in tetrahedra, and isn't the usual form, which is rock salt."]}, "run_times": {"this_property": ["Our DFT code, r²SCAN single point (20 atoms, 24 k-points): 11 s on 4 vCPUs (AMD EPYC).", "Our DFT code, HSE06 single point with band energies (20 atoms, 18 k-points, bands at 2 k-points): 52 s on 16 vCPUs (AMD EPYC).", "Our DFT code, r²SCAN single point with band energies (20 atoms, 64 k-points, bands at 4 k-points): 17 s on 4 vCPUs (AMD EPYC).", "Our DFT code, r²SCAN DFPT Γ-point phonons, permittivity and Born charges with their ground state (20 atoms, 24 k-points, further k-points of its own for the field's response): 28 s on 16 vCPUs (AMD EPYC).", "pydefect, finite-size charge corrections, 7 runs: 2 to 3 s each on 4 vCPUs (AMD EPYC), summing to 20 s.", "Its runs, timed or not, include those on the perfect crystal, and any on an element, but not those behind its hull of competing phases."]}}